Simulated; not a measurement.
{"formula": "AgBi2F12", "space_group": "P-1", "property": "magnetic ordering temperature, exchange couplings and magnons", "method": {"name": "r²SCAN+rVV10 fit to collinear orders' energies, with a classical Monte Carlo", "program": "The DFT code and UppASD 6.0.2", "known_error": "On insulators in our tests, it came within a quarter of the measured ordering temperature for 8 of 17, and was mostly too high."}, "notes": ["The couplings are from the energies of collinear orders, with the relaxed crystal held. 14 runs were made, in cells of up to 30 atoms. The k-meshes have 24 to 36 points.", "The Curie–Weiss temperature is much rougher than an ordering temperature, and can have the wrong sign where couplings compete.", "With the same couplings, quantum spins S would have mean-field and Curie–Weiss temperatures (S + 1)/S times as large as these classical ones.", "The values leave out spin–orbit coupling.", "The remaining notes are on the crystal's structure and ground state.", "Without a U, the gap in r²SCAN+rVV10 of a compound with moments on an open d shell can be several times too narrow.", "r²SCAN+rVV10 can choose the wrong magnetic order, or give one to a crystal that really has none."], "caution": "Some of these results are doubtful; see the notes after them.", "values": {"neel_temperature_K": null}, "structure": {"cell": {"a": 5.022, "b": 5.487, "c": 8.683, "alpha": 76.92, "beta": 89.77, "gamma": 66.97}, "sites": [["Ag", "1a", 0, 0, 0], ["Bi", "2i", 0.2297, 0.5286, 0.719], ["F", "2i", 0.1843, 0.2378, 0.2784], ["F", "2i", 0.1663, 0.2659, 0.6169], ["F", "2i", 0.1941, 0.2817, 0.9347], ["F", "2i", 0.2968, 0.7497, 0.8711], ["F", "2i", 0.3142, 0.7602, 0.5342], ["F", "2i", 0.3459, 0.7023, 0.2204]], "relaxed_in": "r²SCAN+rVV10", "starting_structure": "a measured one from the Crystallography Open Database"}, "ground_state": {"method": "r²SCAN+rVV10", "program": "dft", "energy_above_hull_meV_per_atom": 0, "magnetic_order": "antiferromagnetic"}, "notes_on_the_results": {"notes": ["This fit gave KCuF₃ five times its measured temperature, so with spins on Ag none of the figures below is given as a value.", "They are fitted to E = −Σ J e·e over pairs of unit vectors, so a positive J favours parallel spins. There are 6 couplings, out to 9.4 Å, which take in those of longer bonds. The fit has no separate term for one bond within that reach. The fit misses the energies by 0.00 meV per spin, where those energies span 4.4 meV per spin. The spins are Ag 1.0 μB, by the orders' net moments.", "The chief couplings in meV, each with the first atom's number of such neighbours and how their spins lie: Ag–Ag +0.45 (2 at 5.02 Å, opposed), −1.60 (2 at 5.49 Å, opposed), +0.60 (2 at 5.81 Å, parallel), 0.00 (2 at 8.68 Å, parallel), 0.00 (2 at 9.16 Å, opposed), 0.00 (2 at 9.38 Å, parallel).", "All of one atom's couplings add up to: Ag +3.50 meV. In such a sum each counts as positive where it favours this order. In the model, parallel spins lie 2.3 meV per spin above this order, with the structure held.", "This order isn't quite stable in the model, but cooling it in UppASD finds nothing that is lower by a thousandth of its energy.", "In a classical Monte Carlo (UppASD) it orders at 2.8 K, against 14 K in mean field. In two directions or three the order has next to no stiffness against a slow twist, since its couplings are weak there, or cancel. The Monte Carlo's figure then rests on what little holds the order together, and on the shape of the sample that was simulated, so it isn't given as a value. Whether and where the real crystal orders would also depend on quantum fluctuations and on the anisotropy, which is left out. The Curie–Weiss temperature is −4.2 K.", "Magnons, by UppASD's linear spin-wave theory without anisotropy: their band is 9.4 meV wide, and long waves travel at 4.9 km/s in the fastest direction. The long waves' speed in the slowest direction couldn't be settled.", "The remaining notes are on the crystal's structure and ground state.", "Its volume ends 6% smaller than in the measured structure from which it began. The calculation leaves out thermal and zero-point expansion."]}, "run_times": {"this_property": ["r²SCAN+rVV10 single point, 14 runs (30 atoms, spin-polarised): from 16 s (24 k-points) to 58 s (30 k-points) on 16 vCPUs, summing to 9.7 min.", "UppASD, classical Heisenberg Monte Carlo temperature scan with the model's ground state and spin waves (2 spins and 12 couplings per cell, supercells of some thousands of spins): 23 s on 16 vCPUs (Intel Xeon).", "Together these used 2.7 vCPU-hours."]}}